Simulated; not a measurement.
{"formula": "Hf3FeAl12", "space_group": "P4/mmm", "property": "altermagnetism and spin splitting", "method": {"name": "r²SCAN", "program": "dft", "known_error": "Its classing of a given order agreed with a second analysis for all 137 antiferromagnets in our tests, so it is as sure as the calculated order and structure."}, "notes": ["In the calculated order, spins are opposed in half of the Fe–Fe pairs at 4.03 Å and in all at 5.70 Å. The real crystal's pattern can be another.", "The values leave out spin–orbit coupling.", "The remaining notes are on the crystal's structure and ground state.", "r²SCAN puts the magnetic metals Cr, Fe and Co too low in energy beside many of their compounds, so one that has been made can seem unstable, most of all where that element is among its competing phases.", "A non-collinear magnetic order, of which none was calculated, may be lower.", "r²SCAN can give a metal moments that are too large, or that the real one lacks, and can choose the wrong order."], "structure": {"cell": {"a": 4.028, "c": 15.836}, "sites": [["Hf", "1a", 0, 0, 0], ["Hf", "2g", 0, 0, 0.258], ["Fe", "1b", 0, 0, 0.5], ["Al", "1c", 0.5, 0.5, 0], ["Al", "1d", 0.5, 0.5, 0.5], ["Al", "2h", 0.5, 0.5, 0.2601], ["Al", "4i", 0, 0.5, 0.1295], ["Al", "4i", 0, 0.5, 0.3914]], "relaxed_in": "r²SCAN", "starting_structure": "a calculated one from the Alexandria database"}, "values": {"is_altermagnet": false, "largest_spin_moment_within_a_sphere_μB": 2.07}, "ground_state": {"method": "r²SCAN", "program": "dft", "energy_above_hull_meV_per_atom": 63, "magnetic_order": "antiferromagnetic"}, "notes_on_the_results": {"notes": ["It isn't an altermagnet, since a translation takes one spin's atoms to the other's, which makes the two spins' bands the same at every k-point. None of the orders that were searched is one."]}}